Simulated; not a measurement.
{"film": "amorphous In–Ga–Zn oxide (In:Ga:Zn = 1:3:2)", "defect": "one added H", "method": "Plane-wave PAW DFT in VASP 6.6.1, with the potentials In_d, Ga_d_GW, Zn, O and H, at 450 eV, in a periodic amorphous cell of about 72 metal atoms, made self-consistent at the one k-point (¼, ¼, ¼). Each run begins with a rough one in PBEsol, which in a charged cell gives a BRMIX warning, as it starts from neutral atoms. Every run is a single point at a structure that r²SCAN relaxed in our DFT code, in a cell that a learned potential had quenched. A defect's structure is a minimum from a search about one site. It needn't be the lowest there, nor its charge the stable one. The cell has one defect for about 100 O, and a uniform background cancels any charge. Its O are matched to the perfect film's by the least movement, which also names any vacant site, and a distance from the defect is from the nearest of that site and its H. The O K edge is the absorption of X-rays by one O's 1s electron, in the dipole approximation, as the mean of three polarisations. The cell is made self-consistent, without spin, with a whole 1s electron or half of one taken from that O and from the cell, in the meta-GGA r²SCAN or LAK. With that density held, the empty levels are found at four special k-points. A line's energy is its level, plus the cost in total energy of the whole hole in the same functional, plus one constant for each method, which puts crystalline ZnO's highest peak at 537.6 eV, the median of seven published spectra, which span 1.1 eV. Lines are Gaussians, 1 eV wide at half height, and there are no vibrations or excitations of a second electron. Everything is for 528 to 548 eV. The edge is where the cross-section first reaches 0.25 Mb, the mean energy is weighted by it, and a peak is a maximum that stands out by 3% of the highest. An initial-state shift is the depth of r²SCAN's 1s level with no hole, less the mean in the perfect cell. For that, the levels of the half of the atoms that lie furthest from the defect are aligned with the perfect cell's. The O is the hydroxyl's, or at a vacancy the one within 4 Å whose level the vacancy changes most, up or down. It's compared with the O at the same site of the perfect film. A film's spectrum would be the mean over all its O. The initial-state shifts aren't corrected for the charged defect's periodic images or background. In, Ga and Zn count as bonded to O within 2.65, 2.35 and 2.5 Å, and to H within 2.45, 2.2 and 2.25, and H to O within 1.3.", "film's_making": "The film is modelled by 8 cubic, periodic and stoichiometric cells of 168 atoms, with no surface and no hydrogen of their own. A learned potential cooled each from a melt, at 10 K/ps from 1,900 to 700 K, at no pressure. r²SCAN relaxed the cells to zero pressure, though a cube keeps a shear stress of about 1 GPa, and aged them: it put a vacancy (neutral, and +2) or a proton at each O, or a hydride beside each metal atom, relaxed, undid that and relaxed again, and kept any form that was over 0.04 eV lower with no O–O or metal–metal bond. A wider search can still find lower ones. A sputtered or ALD film isn't made so, and its structure may differ.", "known_errors": "At three sites in r²SCAN with a whole hole, a 3×3×3 mesh in place of the four k-points changed the cross-section by 1% on average, and moved the edge and peaks by at most 0.1 eV, though a faint peak can come or go. No larger cell was tried, and no second code has repeated a spectrum.", "lab_check": "Six measured peaks of crystalline β-Ga₂O₃, In₂O₃ and Mg(OH)₂ were compared with our nearest ones. On the scale that we had fixed beforehand, from the highest peaks of ZnO and MgO, r²SCAN's with a whole hole were 1.0 eV off on average, or 30% of the peaks' spacing, which misses our bar of 15%. That matched different peaks of MgO, so after seeing the spectra we set the scale here on ZnO alone. On it the miss is 0.5 eV (15%) with a whole hole in either functional, which is no fresh test. Half a hole does as well on the oxides, but gives no separate first peak in the hydroxide. The heights weren't checked, and we found no measured spectrum of a film like these or of a defect.", "series": "O K edges: added H atoms in amorphous In–Ga–Zn oxide (In:Ga:Zn = 1:3:2)", "cell": {"name": "cell 4, site 130", "atoms_with_no_defect": "In12 Ga36 Zn24 O96", "side_Å": 12.92, "film's_density_g/cm³": 5.48}, "charge": "+1", "hydrogen_is": "a hydroxyl", "atoms_within_4_Å_of_the_defect_or_described_below,_by_their_numbers_in_this_cell,_xyz_in_Å": "H 168: 0.00 0.00 0.00; O 100: 0.42 -0.31 0.82; O 80: -0.83 1.44 -1.49; Zn 60: -2.21 0.84 -0.28; Zn 68: -0.98 -1.39 1.83; In 8: 1.58 1.28 1.62; O 72: -2.43 -0.89 0.55; Zn 70: 2.48 -1.18 0.08; O 95: -1.63 1.95 1.26; O 131: 2.13 -0.60 -1.83; O 155: -1.03 -1.26 -2.46; Zn 50: 1.86 1.32 -2.02; Ga 42: -1.15 0.46 -3.02; O 161: 2.77 1.75 -0.14; O 136: 3.05 -0.19 1.66; O 130: 1.95 -2.98 0.38; In 3: 1.08 -2.13 -2.75; Zn 59: -0.53 3.34 -1.72; O 120: 1.06 3.30 1.80; Ga 38: -0.71 3.25 2.17; O 154: -1.83 -0.63 3.49", "O": "atom 100", "is": "a hydroxyl's O", "neighbours_(and_how_many_O_each_metal_has)": "Zn at 2.04 Å (4 O), In at 2.13 Å (5 O), Zn at 2.36 Å (5 O); H at 0.971 Å", "from_the_defect_Å": 0.97, "in_the_perfect_film": "Zn at 1.97 Å (4 O), Zn at 2.00 Å (4 O), Zn at 2.07 Å (4 O), In at 2.09 Å (5 O)", "moved_from_there_Å": 0.14, "initial-state_shift_in_r²SCAN_eV": 0.81, "of_which_the_change_from_the_perfect_film_eV": 1.07, "absorption_in_the_perfect_film": {"cross-section_in_Mb_at_every_0.5_eV_from_528_eV": {"r²SCAN, whole hole": "0.00 0.00 0.00 0.00 0.00 0.02 0.08 0.19 0.35 0.47 0.56 0.72 0.90 0.97 0.94 0.82 0.69 0.69 0.78 0.96 0.97 0.90 0.83 0.71 0.56 0.46 0.37 0.29 0.28 0.29 0.30 0.31 0.33 0.37 0.40 0.39 0.40 0.41 0.39 0.36 0.36", "r²SCAN, half a hole": "0.00 0.00 0.00 0.00 0.01 0.04 0.10 0.23 0.38 0.47 0.54 0.68 0.86 0.97 0.95 0.82 0.81 0.82 0.88 1.00 1.08 1.15 1.13 1.01 0.85 0.67 0.49 0.40 0.38 0.38 0.37 0.37 0.42 0.46 0.46 0.46 0.46 0.44 0.41 0.41 0.43", "LAK, whole hole": "0.00 0.00 0.00 0.00 0.00 0.03 0.10 0.22 0.38 0.49 0.64 0.81 0.90 0.87 0.82 0.73 0.67 0.70 0.83 0.98 0.91 0.81 0.77 0.66 0.51 0.42 0.34 0.28 0.28 0.29 0.30 0.31 0.33 0.38 0.41 0.40 0.40 0.40 0.38 0.35 0.36"}, "peaks_in_eV_(and_Mb)": {"r²SCAN, whole hole": "534.4 (0.97), 537.7 (0.99), 546.4 (0.41)", "r²SCAN, half a hole": "534.7 (0.98), 538.6 (1.15), 545.6 (0.46)", "LAK, whole hole": "534.0 (0.91), 537.6 (0.98), 545.0 (0.41)"}, "edge_eV": {"r²SCAN, whole hole": 531.7, "r²SCAN, half a hole": 531.57, "LAK, whole hole": 531.58}, "mean_energy_eV": {"r²SCAN, whole hole": 538.53, "r²SCAN, half a hole": 538.79, "LAK, whole hole": 538.46}}, "absorption_with_the_defect": {"cross-section_in_Mb_at_every_0.5_eV_from_528_eV": {"r²SCAN, whole hole": "0.00 0.00 0.00 0.00 0.00 0.00 0.00 0.00 0.02 0.09 0.19 0.31 0.46 0.65 1.02 1.36 1.45 1.34 1.13 0.92 0.79 0.72 0.69 0.70 0.72 0.73 0.67 0.54 0.41 0.34 0.30 0.30 0.32 0.34 0.34 0.34 0.39 0.43 0.42 0.41 0.40", "r²SCAN, half a hole": "0.00 0.00 0.00 0.00 0.00 0.00 0.00 0.01 0.03 0.08 0.18 0.33 0.41 0.45 0.56 0.76 0.96 1.08 1.10 1.24 1.25 1.05 0.96 0.96 1.00 1.03 0.94 0.74 0.57 0.45 0.40 0.40 0.41 0.41 0.39 0.42 0.47 0.49 0.49 0.46 0.44", "LAK, whole hole": "0.00 0.00 0.00 0.00 0.00 0.00 0.00 0.00 0.02 0.10 0.19 0.30 0.47 0.71 1.14 1.45 1.43 1.26 1.06 0.86 0.74 0.70 0.70 0.70 0.70 0.69 0.64 0.52 0.40 0.33 0.29 0.29 0.31 0.33 0.33 0.33 0.38 0.42 0.44 0.42 0.39"}, "peaks_in_eV_(and_Mb)": {"r²SCAN, whole hole": "535.9 (1.45)", "r²SCAN, half a hole": "537.7 (1.29), 540.4 (1.04), 546.7 (0.49)", "LAK, whole hole": "535.7 (1.47), 546.9 (0.44)"}, "edge_eV": {"r²SCAN, whole hole": 533.27, "r²SCAN, half a hole": 533.23, "LAK, whole hole": 533.3}, "mean_energy_eV": {"r²SCAN, whole hole": 539.12, "r²SCAN, half a hole": 539.77, "LAK, whole hole": 539.06}}, "change_from_the_perfect_film_eV": {"edge": {"r²SCAN, whole hole": 1.57, "r²SCAN, half a hole": 1.66, "LAK, whole hole": 1.72}, "mean energy": {"r²SCAN, whole hole": 0.59, "r²SCAN, half a hole": 0.98, "LAK, whole hole": 0.6}}, "run_times": ["r²SCAN ground state, with core levels and field gradients, in VASP, 2 runs (168 to 169 atoms): 648 to 820 s each on 16 vCPUs (AMD EPYC, Intel Xeon).", "r²SCAN single point with a core hole, and its absorption at that density, in VASP, 2 runs (168 to 169 atoms): 1,956 to 2,223 s each on 16 vCPUs (AMD EPYC, Intel Xeon).", "r²SCAN single point with half a core hole, and its absorption at that density, in VASP, 2 runs (168 to 169 atoms): 1,434 to 2,576 s each on 16 vCPUs (AMD EPYC, Intel Xeon).", "LAK single point with a core hole, and its absorption at that density, in VASP, 2 runs (168 to 169 atoms): 1,445 to 2,174 s each on 16 vCPUs (AMD EPYC, Intel Xeon).", "LAK ground state, with core levels and field gradients, in VASP, 2 runs (168 to 169 atoms): 602 to 1,026 s each on 16 vCPUs (Intel Xeon)."]}